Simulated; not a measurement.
{"formula": "K3Cr(CN)6", "space_group": "P2_1/c", "property": "band gap", "method": {"name": "HSE06, without phonons or spin–orbit coupling", "program": "dft", "known_error": "In our tests on 44 magnetic insulators of 3d metals, HSE06 missed the measured gap, mostly an edge of absorption, by 0.7 eV on average, and was usually too wide."}, "notes": ["The least direct gap is taken within one spin.", "HSE06 can open a false gap in a magnetic chalcogenide, pnictide or intermetallic compound of V, Cr, Fe, Co or Ni that is really a metal, or make a real gap far too wide: in one of our tests three times the measured one.", "Excitations within a partly filled d shell can absorb light far below this gap.", "The remaining notes are on the crystal's structure and ground state.", "r²SCAN can choose the wrong magnetic order, or give one to a crystal that really has none."], "caution": "The crystal's structure or ground state is in some doubt; see the notes after the results.", "structure": {"cell": {"a": 8.455, "b": 13.637, "c": 13.535, "beta": 128.56}, "sites": [["K", "4e", 0.107, 0.2394, 0.4799], ["K", "4e", 0.1458, 0.0025, 0.7717], ["K", "4e", 0.3341, 0.5009, 0.7101], ["Cr", "4e", 0.3951, 0.7434, 0.019], ["C", "4e", 0.167, 0.6599, 0.4639], ["C", "4e", 0.22, 0.6815, 0.8422], ["C", "4e", 0.2859, 0.6491, 0.0817], ["C", "4e", 0.373, 0.1473, 0.4188], ["C", "4e", 0.4344, 0.1893, 0.8082], ["C", "4e", 0.4868, 0.1562, 0.033], ["N", "4e", 0.0392, 0.6055, 0.4365], ["N", "4e", 0.1202, 0.6461, 0.7421], ["N", "4e", 0.2261, 0.6001, 0.1225], ["N", "4e", 0.2363, 0.0954, 0.3796], ["N", "4e", 0.3414, 0.146, 0.7134], ["N", "4e", 0.4156, 0.0979, 0.0577]], "relaxed_in": "r²SCAN", "starting_structure": "a measured one from the Crystallography Open Database"}, "values": {"band_gap_eV": 4.63, "gap_type": "between opposite spins", "valence_top_at": "Γ", "conduction_bottom_at": "Γ", "least_direct_gap_eV": 5.38, "least_direct_gap_at": "Γ"}, "ground_state": {"method": "r²SCAN", "program": "dft", "energy_above_hull_meV_per_atom": 158, "band_gap_eV": 2.87, "magnetic_order": "ferromagnetic", "kind_of_order_is_decided_in_this_method": false}, "notes_on_the_results": {"notes": ["The valence top is in the majority spin, and the conduction bottom in the other.", "The remaining notes are on the crystal's structure and ground state.", "The crystal's relaxation began in space group P-1 with 64 atoms in the primitive cell, and ended within 0.03 Å of the higher symmetry of space group P2_1/c.", "The magnetic order is undecided, since the lowest states are too close to rank with confidence."]}, "run_times": {"this_property": ["HSE06 single point with band energies (64 atoms, 4 k-points, bands at 6 k-points, spin-polarised): 2.8 min on 32 vCPUs (Intel Xeon)."]}}